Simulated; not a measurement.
{"formula": "C14H12BrF3O2", "space_group": "P2_1", "property": "band gap", "method": {"name": "HSE06, without phonons or spin–orbit coupling, but for the values that name the coupling", "program": "dft", "known_error": "In our tests on crystals of molecules or rare-gas atoms, HSE06's gap was 2 to 4.6 eV narrower than our G₀W₀'s and 3.8 narrower than one measured band gap, though 0.3 above one edge of absorption."}, "notes": ["Coordinates of k are in the reciprocal axes of the conventional cell."], "structure": {"cell": {"a": 7.831, "b": 9.422, "c": 9.585, "beta": 110.11}, "sites": [["C", "2a", 0.0102, 0, 0.1579], ["C", "2a", 0.0288, 0.5929, 0.7447], ["C", "2a", 0.0833, 0.372, 0.8752], ["C", "2a", 0.1581, 0.5602, 0.6808], ["C", "2a", 0.2154, 0.3364, 0.8137], ["C", "2a", 0.2312, 0.0396, 0.6296], ["C", "2a", 0.2513, 0.4322, 0.7161], ["C", "2a", 0.3182, 0.1975, 0.8567], ["C", "2a", 0.3701, 0.1343, 0.7321], ["C", "2a", 0.3734, 0.8, 0.0437], ["C", "2a", 0.3768, 0.6294, 0.3812], ["C", "2a", 0.4604, 0.2613, 0.1344], ["C", "2a", 0.4668, 0.6699, 0.2723], ["C", "2a", 0.492, 0.2101, 0.9955], ["H", "2a", 0.0507, 0.2987, 0.9498], ["H", "2a", 0.1134, 0.0236, 0.1098], ["H", "2a", 0.1011, 0.0957, 0.5939], ["H", "2a", 0.2601, 0.0056, 0.532], ["H", "2a", 0.1852, 0.633, 0.6036], ["H", "2a", 0.2296, 0.1216, 0.8846], ["H", "2a", 0.2125, 0.9469, 0.6915], ["H", "2a", 0.3505, 0.407, 0.6642], ["H", "2a", 0.3729, 0.1867, 0.1652], ["H", "2a", 0.3953, 0.3654, 0.118], ["H", "2a", 0.4118, 0.7691, 0.7732], ["H", "2a", 0.4491, 0.6027, 0.9852], ["O", "2a", 0.2834, 0.8952, 0.9713], ["O", "2a", 0.3533, 0.7689, 0.1764], ["Br", "2a", 0.1013, 0.2664, 0.3072], ["F", "2a", 0.2018, 0.5915, 0.3108], ["F", "2a", 0.3722, 0.7401, 0.47], ["F", "2a", 0.4579, 0.5214, 0.4698]], "relaxed_in": "r²SCAN+rVV10", "starting_structure": "a measured one from the Crystallography Open Database"}, "values": {"band_gap_eV": 5.02, "gap_type": "indirect, but nearly direct", "valence_top_at": "zone-boundary point k = (0.5, 0, 0)", "conduction_bottom_at": "zone-boundary point k = (0, 0, 0.5)", "least_direct_gap_eV": 5.04, "least_direct_gap_at": "zone-boundary point k = (0, 0, 0.5)", "band_gap_with_spin_orbit_eV": 5.02}, "ground_state": {"method": "r²SCAN+rVV10", "program": "dft", "energy_above_hull_meV_per_atom": 236, "band_gap_eV": 4.17, "magnetic_order": "none"}, "notes_on_the_results": {"notes": ["Spin–orbit coupling doesn't change the gap in r²SCAN on this structure, and so is taken not to change HSE06's.", "The remaining notes are on the crystal's structure and ground state.", "Its volume ends 7% smaller than in the measured structure from which it began. The calculation leaves out thermal and zero-point expansion."]}, "run_times": {"this_property": ["HSE06 single point with band energies (64 atoms, 12 k-points, bands at 7 k-points): 43 s on 32 vCPUs (Intel Xeon).", "r²SCAN single point, 2 runs (64 atoms): 8 s (16 k-points) and 16 s (60 k-points) on 16 vCPUs.", "r²SCAN single point with band energies, 3 runs (64 atoms, 16 k-points): from 17 s (bands at 10 k-points) to 40 s (bands at 51 k-points) on 16 vCPUs, summing to 83 s.", "r²SCAN+SOC single point with band energies (64 atoms, 16 k-points, with a search for the band edges over many further k-points): 2.5 min on 16 vCPUs (AMD EPYC).", "Together these used 92 vCPU-minutes.", "Of these, the runs added for a study of the band edges with spin–orbit coupling (methods run: r²SCAN, r²SCAN+SOC) used 69 vCPU-minutes.", "A calculation may also rest on runs that weren't added for it."]}}